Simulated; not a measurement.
{"formula": "K3BiP2S8", "space_group": "P2_12_12_1", "property": "refractive index and optical absorption", "method": {"name": "r²SCAN with spin–orbit coupling, by independent particles, with the shift that would give HSE06's gap without the coupling, and without excitons, local fields or phonons", "program": "dft", "known_error": "In our tests it missed 15 measured gaps of compounds of Tl, Pb or Bi by 0.4 eV on average, mostly too low, and eight refractive indices were 4% too high."}, "notes": ["Each transition is smeared by 0.1 eV, which limits how well an onset is placed.", "Local fields, which are strong in a molecule or a molecular ion, would lower the index most along its bonds, and can halve the birefringence.", "The remaining notes are on the crystal's structure and ground state.", "Without spin–orbit coupling, the gap in r²SCAN+rVV10 of a compound of Pb, Bi or Po can be far wider than the real one, as it is in PbTe and Bi₂Te₃.", "With spin–orbit coupling a gap in r²SCAN+rVV10 is usually too narrow, so it needn't be nearer the real one than the gap without."], "caution": "The crystal's structure or ground state is in some doubt; see the notes after the results.", "structure": {"cell": {"a": 6.757, "b": 8.987, "c": 23.757}, "sites": [["K", "4a", 0.0006, 0.0796, 0.2866], ["K", "4a", 0.0074, 0.5334, 0.8104], ["K", "4a", 0.0059, 0.2485, 0.0754], ["Bi", "4a", 0.0563, 0.3565, 0.5517], ["P", "4a", 0.0074, 0.1235, 0.845], ["P", "4a", 0.0284, 0.8463, 0.0934], ["S", "4a", 0.0091, 0.6523, 0.567], ["S", "4a", 0.0204, 0.9027, 0.1742], ["S", "4a", 0.0285, 0.894, 0.834], ["S", "4a", 0.0579, 0.6174, 0.0802], ["S", "4a", 0.2281, 0.4158, 0.445], ["S", "4a", 0.2373, 0.7051, 0.6911], ["S", "4a", 0.2382, 0.0615, 0.5512], ["S", "4a", 0.252, 0.2207, 0.815]], "relaxed_in": "r²SCAN+rVV10", "starting_structure": "a calculated one from the Materials Project"}, "values": {"refractive_index_at_long_wavelengths": 2.26, "electronic_permittivity": 5.1, "refractive_index_at_589_nm": 2.43, "refractive_index_at_589_nm_by_polarisation": {"along a": 2.41, "along b": 2.37, "along c": 2.49}, "birefringence_at_long_wavelengths": 0.076, "birefringence_at_589_nm": 0.121, "abbe_number": null, "onset_of_direct_absorption_at_1_per_μm_eV": 2.69, "onset_above_band_gap_eV": 0.29, "onset_of_direct_absorption_at_10_per_μm_eV": 3.03, "direct_absorption_at_589_nm_per_μm": 0, "efficiency_of_an_ideal_solar_cell_0.5_μm_thick_by_direct_absorption_percent": 9.6}, "ground_state": {"method": "r²SCAN+rVV10", "program": "dft", "energy_above_hull_meV_per_atom": 0, "magnetic_order": "none"}, "notes_on_the_results": {"notes": ["Every transition is moved up by 0.60 eV, which without the coupling would make the least direct gap 2.85 eV, as in HSE06. The coupling narrows r²SCAN's least direct gap by 0.45 eV, to 1.81 eV, which the shift makes 2.41 eV. It narrows r²SCAN's band gap by 0.46 eV, and the same change turns the 2.85 eV in HSE06 into 2.39 eV.", "The polarisations' onsets lie close together: their spread, from where one reaches 1 per μm to where all do, is 0.07 eV.", "Up to 9 eV, the mean ε₂, smoothed by 0.1 eV, has peaks of 3.1 at 3.5 eV and 6.2 at 8.5 eV.", "The mean index rises by 0.1983 from 656 to 486 nm, for an Abbe number of 7.2, which doesn't count, since the crystal absorbs at or near those wavelengths.", "Sunlight (AM1.5G) offers 7.6 mA/cm² above the band gap of 2.39 eV, of which a film 500 nm thick on a mirror, with no reflection at its front, absorbs 5.0. With only the radiative loss of a perfect absorber with that gap, a film's efficiency would be 9.6%.", "Without the coupling, by the same functional and shift, absorption would reach 1 per μm at 3.25 eV, which is 0.40 eV above its band gap of 2.85 eV; the spread between polarisations would be 0.15 eV; the index at 589 nm would be 2.35; the Abbe number would be 12.8; a film's efficiency would be 2.9%.", "The remaining notes are on the crystal's structure and ground state.", "The ground state's band edges weren't searched for again with spin–orbit coupling, so its gap with that may be too wide."]}, "run_times": {"this_property": ["r²SCAN single point, 2 runs (56 atoms): 15 s (8 k-points) and 42 s (40 k-points) on 16 vCPUs (AMD EPYC).", "r²SCAN single point with band energies, 3 runs (56 atoms, 8 k-points): from 23 s (bands at 6 k-points) to 69 s (bands at 39 k-points) on 16 vCPUs (AMD EPYC), summing to 1.9 min.", "HSE06 single point with band energies (56 atoms, 4 k-points, bands at 7 k-points): 1.7 min on 32 vCPUs (AMD EPYC).", "r²SCAN+SOC single point with band energies (56 atoms, 8 k-points, with a search for the band edges over many further k-points): 2.2 min on 16 vCPUs (AMD EPYC).", "r²SCAN+SOC single point with independent-particle optics (56 atoms, 18 k-points, 144-point k-mesh for the optics, 918 bands): 36 min on 16 vCPUs (AMD EPYC).", "r²SCAN single point with independent-particle optics, 2 runs (56 atoms, 459 bands): 1.8 min (12 k-points, 6-point k-mesh for the optics, k·p interpolation between the k-points) and 4.4 min (18 k-points, 144-point k-mesh for the optics) on 16 vCPUs (AMD EPYC).", "Together these used 14 vCPU-hours."]}}